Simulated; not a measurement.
{"formula": "V2IrSi", "space_group": "Immm", "property": "relaxed structure and formation energy", "method": {"name": "r²SCAN", "program": "dft", "known_error": "On alloys and other crystals with few anions or none in our tests, it missed measured formation enthalpies by 0.05 eV per atom and volumes by 1.5% on average. Its competing phases and elements may have used any of our builds. Put on one zero, their energies agreed within 0.13 meV per atom in nine of ten, but about one magnetic run in fifty ended in another state."}, "notes": ["A learned potential took the relaxation's first steps, and DFT finished it. No distortion of lower symmetry was looked for, except any that an order of spins or orbitals brings, so the crystal may be unstable against one.", "The values with spin–orbit coupling rest on a further run, with no atom moved. All the others leave it out.", "The hull is built from a list of measured and predicted phases of these elements, in the same method. Most of those were relaxed by a learned potential and then loosely by DFT, which in a few left the potential's cell as it was.", "In our tests the cohesive energies of 22 transition metals missed by 0.4 eV per atom on average, and a compound carries its elements' errors in proportion.", "The states at the Fermi level are averaged over about 0.1 eV.", "The formation energy is relative to bcc V, fcc Ir and diamond Si.", "Our list of phases has no other structure of this formula, so none was compared."], "structure": {"cell": {"a": 3.013, "b": 4.006, "c": 8.508}, "sites": [["V", "4i", 0, 0, 0.2523], ["Ir", "2b", 0, 0.5, 0.5], ["Si", "2d", 0.5, 0, 0.5]], "relaxed_in": "r²SCAN", "before_relaxation": {"source": "a calculated one from the Alexandria database", "space_group": "Immm", "cell": {"a": 3.069, "b": 4.013, "c": 8.526}, "sites": [["V", "4i", 0, 0, 0.2525], ["Ir", "2b", 0, 0.5, 0.5], ["Si", "2d", 0.5, 0, 0.5]]}}, "values": {"formation_energy_eV_per_atom": -0.609, "energy_above_hull_meV_per_atom": 100, "cohesive_energy_eV_per_atom": 5.89, "band_gap_eV": 0.0, "states_at_fermi_level_per_eV_per_atom": 0.54, "unenhanced_sommerfeld_coefficient_mJ_per_K2_per_mol_of_atoms": 1.28, "density_g_per_cm3": 10.42, "volume_Å3_per_atom": 12.84, "magnetic_order": "none", "formation_energy_with_spin_orbit_eV_per_atom": -0.607, "band_gap_with_spin_orbit_eV": 0.0, "states_at_fermi_level_with_spin_orbit_per_eV_per_atom": 0.57, "dimensions_of_bonding": 3, "is_polar": false, "nearest_neighbours_Å": {"Ir–Si": 2.51, "V–V": 2.51}, "neighbours": {"V": "6 V (4 at 2.51 and 2 at 3.01 Å), 4 Si (2 at 2.59 and 2 at 2.94 Å) and 4 Ir (2 at 2.62 and 2 at 2.91 Å)", "Ir": "4 Si at 2.51 Å, 8 V (4 at 2.62 and 4 at 2.91 Å) and 2 Ir at 3.01 Å", "Si": "4 Ir at 2.51 Å and 8 V (4 at 2.59 and 4 at 2.94 Å)"}, "shortest_distances_of_other_pairs_Å": {"Si–Si": 3.01}, "lowest_mixture_of_other_formulas": [{"formula": "VIrSi", "space_group": "Pnma", "share_of_atoms": 0.5, "formation_energy_eV_per_atom": -0.799, "structure_is_by_analogy": true}, {"formula": "V5IrSi2", "space_group": "P-4m2", "share_of_atoms": 0.333, "formation_energy_eV_per_atom": -0.648, "structure_is_from": "our own calculations"}, {"formula": "V3Ir", "space_group": "Pm-3n", "share_of_atoms": 0.167, "formation_energy_eV_per_atom": -0.563, "structure_is_from": "the Materials Project"}], "energy_above_that_mixture_meV_per_atom": 100}, "notes_on_the_results": {"notes": ["No lower state came from starting with parallel or opposed spins."]}, "run_times": {"relaxation_and_ground_state": ["The learned potential PET-OMat, first guess at the structure, which DFT may not use (4 atoms): 12 s on 4 vCPUs (AMD EPYC).", "r²SCAN single point, 10 runs: from 6 s (4 atoms, 160 k-points, spin-polarised) to 21 s (8 atoms, 288 k-points, spin-polarised, light settings) on 4 vCPUs (AMD EPYC), summing to 2.1 min.", "r²SCAN relaxation (4 atoms, 768 k-points, 6 steps): 11 s on 4 vCPUs (AMD EPYC).", "r²SCAN relaxation (4 atoms, 4,320 k-points, 6 steps): 16 s on 16 vCPUs (AMD EPYC).", "r²SCAN single point with band energies (4 atoms, 960 k-points, bands at 645 k-points): 14 s on 4 vCPUs (AMD EPYC).", "r²SCAN single point with density of states (4 atoms, 3,087 k-points): 19 s on 4 vCPUs (AMD EPYC).", "r²SCAN+SOC single point with density of states (4 atoms, 3,087 k-points): 23 s on 16 vCPUs (AMD EPYC).", "Together these used 23 vCPU-minutes."]}}